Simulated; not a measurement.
{"formula": "DyPS4", "space_group": "I4_1/acd", "property": "point defect", "of": {"defect": "As on S's site", "site": ["S", "32g", 0.0878, 0.1134, 0.0033]}, "method": {"name": "r²SCAN supercell at one k-point, searched from several starting structures in PBEsol, corrected for its size, and set against HSE06's band edges", "program": "VASP 6.6.1, with our DFT code for the band edges and the permittivity, and pydefect 0.10.1 for the correction", "known_error": "Twenty-four acceptors' levels were 0.26 eV from measured ones on average, and mostly too deep; formation energies were 0.5 eV off for Schottky and Frenkel pairs, nearly all in halides, and a like calculation of neutral oxygen vacancies was 0.8 eV off."}, "notes": ["Aligned by the mean electrostatic potential, HSE06's valence-band top lies 0.41 eV below r²SCAN's, and its conduction-band bottom 0.22 eV above r²SCAN's, whose gap is 2.58 eV with the supercell's settings. The 4f electrons of Dy are held in the core, so any band edge, level or trapping that they would bring is left out. Unless it is said below, a deep level stays put while those edges move, so its depth changes by that edge's shift.", "The remaining notes are on the crystal's structure and ground state.", "Dy is calculated as trivalent, with its 4f electrons held in the core, so their moment and levels are left out. Its PAW file is pslibrary's, regenerated with an added f projector that was set by agreement with VASP.", "The gap in r²SCAN is usually too narrow, but the 4f levels that are left out, above all Pr's and Tb's, can really lie inside a wide gap, and make the real one narrower still."], "caution": "Some of these results are doubtful; see the notes after them.", "values": {"host_band_gap_eV": 3.21, "stable_charges": [3, 1, -1], "further_charges_may_be_stable": true, "transition_levels": [{"charges": "+3/+1", "above_valence_band_eV": 0.3, "below_conduction_band_eV": 2.91}, {"charges": "+1/-1", "above_valence_band_eV": 1.65, "below_conduction_band_eV": 1.56}], "formation_energy_with_fermi_level_at_valence_band_top_eV": {"+3": -0.37, "+2": 0.0, "+1": 0.22, "0": 2.02, "-1": 3.52}, "formation_energy_with_fermi_level_in_mid_gap_eV": 1.82, "growth_for_these_energies": {"favours_the_defect": "most", "chemical_potentials_from_elements_at_0_K_eV": {"As": 0.0, "S": -0.53}, "in_equilibrium_with": ["elemental As", "elemental P", "solid Dy₂S₃ (structure by analogy)"]}, "capture_of_a_carrier": {"charge_before": 0, "captures": "electron", "zero_phonon_line_eV": 1.71, "relaxation_energy_eV": 0.98, "mean_phonon_energy_meV": 27, "huang_rhys_factor": 37.0, "classical_barrier_to_nonradiative_capture_eV": 0.14, "emission_peak_if_radiative_eV": 0.73, "emission_width_at_300_K_eV": 0.55}}, "structure": {"origin_choice": 2, "cell": {"a": 10.723, "c": 19.05}, "sites": [["Dy", "8a", 0, 0.25, 0.375], ["Dy", "8b", 0, 0.25, 0.125], ["P", "16e", 0.0376, 0, 0.25], ["S", "32g", 0.0661, 0.0042, 0.8394], ["S", "32g", 0.0878, 0.1134, 0.0033]], "relaxed_in": "r²SCAN", "starting_structure": "a measured one from the Crystallography Open Database"}, "ground_state": {"method": "r²SCAN", "program": "our DFT code", "energy_above_hull_meV_per_atom": 0, "magnetic_order_without_4f_moments": "none"}, "notes_on_the_results": {"notes": ["Charges from +3 to −1 were calculated, in a supercell of 48 atoms whose images lie 10.7 Å apart. There, at one mean-value k-point, away from Γ, VASP relaxed 17 defect structures with PBEsol, and then, with r²SCAN, the best at each charge that the defect held. A relaxation stops, often at its first step in the second functional, once it is predicted to gain under 4 meV more in the first or 8 meV in the second, and that gain is counted. One that runs out of steps may have up to 50 meV left. The size correction (after Kumagai and Oba) uses a static permittivity of 10.3 to 11.7 by axis. Of two sites it is on the one that is lowest at a charge of −1, by 0.13 eV in PBEsol. Its other charges were started only there, and on another site its levels may differ.", "The level (+3/+1) takes more than one electron at once, but there the charge +2 lies 0.08 eV higher, so near that a negative U isn't shown. The level (+1/−1) takes more than one electron at once (negative U), and there the charge 0 lies 0.15 eV higher.", "At a charge of −1, it has 1 P at 2.19 Å and 2 Dy at 2.88 to 2.96 Å, where S had 1 P at 2.04 Å and 2 Dy at 2.90 to 3.00 Å. At a charge of +1, it has 1 P at 2.36 Å, 1 S at 2.39 Å and 2 Dy at 2.96 Å, where S had 1 P at 2.04 Å and 2 Dy at 2.90 to 3.00 Å, and lies 0.6 Å off the site. At a charge of +3, it has 2 S at 2.33 to 2.37 Å and 1 P at 2.58 Å, where S had 1 P at 2.04 Å and 1 Dy at 2.90 Å (of which 1 Dy is now 4.24 Å away), and lies 1.3 Å off the site, and one S atom has moved 1.0 Å towards the defect's site.", "At a charge of 0 the defect can capture an electron from the conduction-band bottom, which frees 1.71 eV. The atoms then move, by 9.2 amu^½ Å in mass-weighted distance, and give 0.98 eV to phonons, so the emission peaks at 0.73 eV. Of that relaxation, 0.18 eV is the correction for the cell's size, mostly for the ions' polarisation beyond it. The motion and its forces are only those within the cell. By the forces that set off that motion, the phonons' mean energy is 27 meV, and so the Huang–Rhys factor is 37. That makes the band 0.38 eV wide at half its height in the cold, and 0.55 eV at 300 K. The two states' parabolas cross 0.14 eV up, which is the classical barrier to capture without light. Any error in HSE06's gap passes into these energies. This capture is at the level (0/−1), 1.49 eV above the valence-band top and 1.71 eV below the conduction-band bottom. That isn't among the levels above, since the state at a charge of 0 misses being stable by 0.15 eV where it comes nearest. In that state, with one unpaired electron and 68% of the atoms' spin on one P and two S, it has 1 S at 2.29 Å, 1 P at 2.31 Å and 1 Dy at 2.95 Å, where S had 1 P at 2.04 Å and 1 Dy at 2.90 Å, and lies 0.3 Å off the site, and one S atom has moved 1.0 Å towards the defect's site. Stiff modes rule the phonons' mean energy, so the Huang–Rhys factor is a lower bound. The electron is taken from its band's edge, though by this method it first traps itself in this crystal, by perhaps 0.24 eV, which would lower the zero-phonon line by as much. In our tests in GaN, this method's emission peaks were 0.15 to 0.9 eV too low.", "That near the valence-band top, and at so high a charge, (+3/+1) may not lie in the gap at all, given the error of the correction for the cell's size.", "With the Fermi level less than 0.12 eV above the valence-band top its energy is below zero, so it would form until it had pushed the Fermi level back.", "The level (+3/+1) lies inside r²SCAN's own valence band, and would leave the gap if it moved with that edge to HSE06's. By this method, the last hole at a charge of +3 is bound hardly more deeply, if at all, than one that traps itself in the perfect crystal, which gains 0.19 eV with its self-interaction avoided. So it may belong or pass to the host, and that charge may not be stable. Only the nearest neighbours are listed, so longer bonds may be left out. HSE06 often makes so wide a gap too narrow, by a few tenths of an eV or, in the widest, by over 2 eV, so levels may lie further from one edge or both than is given, and one just inside the true gap may be missed. The edges' error also passes into the formation energies of charged states, and of those with a shallow or localised carrier."]}, "run_times": {"this_property": ["Our DFT code, r²SCAN single point (48 atoms, 16 k-points): 21 s on 4 vCPUs (Intel Xeon).", "Our DFT code, HSE06 single point with band energies (48 atoms, 2×2×2 k-mesh, bands at 2 k-points): 3.8 min on 32 vCPUs (AMD EPYC).", "Our DFT code, r²SCAN single point with band energies (48 atoms, 16 k-points, bands at 4 k-points): 16 s on 16 vCPUs (AMD EPYC).", "Our DFT code, r²SCAN DFPT Γ-point phonons, permittivity and Born charges with their ground state (48 atoms, 16 k-points, 16-point k-mesh for the field's response in a reduced basis): 17 min on 32 vCPUs (AMD EPYC).", "pydefect, finite-size charge corrections, 20 runs: 2 to 3 s each on 4 vCPUs, summing to 48 s.", "Its runs, timed or not, include those on the perfect crystal, and any on an element, but not those behind its hull of competing phases."]}}